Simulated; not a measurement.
{"formula": "TlP5", "space_group": "Pmc2_1", "property": "phonon spectrum", "method": {"name": "harmonic phonons by finite displacements in r²SCAN", "program": "The DFT code for the forces and phonopy 4.13 for the interpolation, with our own scripts for the force constants and sums", "known_error": "In our tests of r²SCAN on insulators without moments, the highest optical frequency at Γ, without any longitudinal shift, was typically 1.3% from the measured one (91 crystals) and the entropy at 298 K 1.2% (62), with nine in ten within about 6 and 4%, but one soft polar mode was 30% too low."}, "notes": ["The force constants are from frozen waves at 8 distinct wavevectors, on a superlattice that is at least 13 Å across.", "The LO–TO splitting is from Born charges and ε∞ found by perturbation theory with r²SCAN.", "The sums over the modes are given whether or not the crystal survives to each temperature, and leave out anharmonicity and thermal expansion.", "An instability between the calculated wavevectors could be missed, as could a weak one to a uniform strain.", "The Debye temperature is that of a Debye spectrum with the same mean frequency, and can lie far from the usual one, which rests on the sound waves.", "The dispersion's lines are in the reciprocal axes of the conventional cell, and run from Γ up to the wave that doubles the primitive cell. A point with * is interpolated, which is least sure for the lowest branches, and can make a real mode imaginary. At ζ = 0 the longitudinal modes have their shift for that direction.", "Wavevectors q are in the reciprocal axes of the conventional cell.", "The vibrations are calculated without spin–orbit coupling, which can shift them with such heavy atoms.", "The remaining notes are on the crystal's structure and ground state.", "The gap in r²SCAN is typically 20 to 30% too narrow, by our tests."], "caution": "The crystal's structure or ground state is in some doubt; see the notes after the results.", "values": {"has_imaginary_modes": false, "highest_frequency_cm-1": 488, "optical_frequencies_at_gamma_cm-1": [11, 17, 22, 24, 34, 37, 40, 42, 43, 52, 56, 62, 71, 79, 80, 93, 99, 113, 115, 118, 125, 136, 140, 147, 156, 167, 172, 181, 182, 186, 200, 229, 237, 238, 240, 256, 257, 294, 296, 302, 310, 362, 364, 364, 366, 394, 396, 400, 401, 401, 403, 413, 414, 415, 417, 422, 423, 424, 432, 443, 445, 446, 448, 457, 463, 468, 472, 482, 488], "frequencies_at_zone_boundary_cm-1": {"q = (0, 1/2, 0)": [11, 11, 21, 22, 25, 25, 26, 32, 39, 42, 42, 51, 56, 58, 65, 68, 81, 82, 90, 100, 114, 115, 120, 125, 134, 138, 148, 155, 164, 167, 180, 182, 185, 200, 228, 237, 240, 240, 256, 258, 292, 295, 303, 313, 362, 364, 364, 367, 393, 396, 400, 401, 401, 404, 413, 415, 415, 419, 422, 422, 424, 432, 443, 446, 446, 448, 457, 464, 468, 472, 484, 487], "q = (0, 1/2, 1/2)": [11, 11, 22, 22, 26, 26, 34, 34, 43, 43, 48, 48, 51, 51, 69, 69, 80, 80, 92, 92, 115, 115, 124, 124, 142, 142, 144, 144, 169, 169, 177, 177, 194, 194, 235, 235, 239, 239, 257, 257, 292, 292, 308, 308, 363, 363, 365, 365, 395, 395, 401, 401, 402, 402, 414, 414, 417, 417, 422, 422, 428, 428, 444, 444, 447, 447, 461, 461, 469, 469, 485, 485], "q = (0, 0, 1/2)": [11, 11, 22, 22, 22, 22, 36, 36, 39, 39, 40, 40, 49, 49, 70, 70, 79, 79, 93, 93, 114, 114, 122, 122, 143, 143, 144, 144, 174, 174, 177, 177, 196, 196, 235, 235, 237, 237, 257, 257, 294, 294, 307, 307, 363, 363, 365, 365, 395, 395, 401, 401, 401, 401, 414, 414, 416, 416, 422, 422, 429, 429, 444, 444, 447, 447, 461, 461, 469, 469, 485, 485], "q = (1/2, 1/2, 0)": [21, 22, 24, 24, 32, 33, 37, 40, 44, 51, 53, 55, 62, 71, 83, 85, 90, 92, 101, 102, 105, 119, 134, 144, 149, 151, 161, 176, 188, 192, 204, 206, 208, 209, 221, 231, 242, 244, 267, 269, 283, 286, 298, 304, 358, 361, 363, 366, 385, 385, 393, 393, 394, 399, 404, 406, 413, 413, 414, 415, 424, 426, 432, 433, 434, 441, 448, 452, 454, 459, 469, 470], "q = (1/2, 1/2, 1/2)": [22, 22, 24, 24, 34, 34, 35, 35, 48, 48, 54, 54, 71, 71, 82, 82, 92, 92, 101, 101, 107, 107, 141, 141, 154, 154, 163, 163, 196, 196, 200, 200, 209, 209, 227, 227, 243, 243, 268, 268, 284, 284, 301, 301, 360, 360, 364, 364, 385, 385, 394, 394, 396, 396, 404, 404, 413, 413, 414, 414, 425, 425, 432, 432, 436, 436, 453, 453, 455, 455, 469, 469], "q = (1/2, 0, 0)": [22, 24, 26, 29, 32, 36, 36, 38, 42, 43, 48, 49, 68, 73, 83, 88, 90, 95, 101, 101, 106, 117, 137, 144, 150, 158, 165, 176, 189, 193, 204, 204, 208, 209, 222, 230, 242, 243, 266, 268, 284, 287, 297, 303, 359, 362, 363, 366, 385, 385, 393, 393, 394, 398, 404, 406, 413, 414, 414, 415, 424, 426, 432, 433, 434, 441, 449, 452, 454, 458, 469, 470], "q = (1/2, 0, 1/2)": [23, 23, 26, 26, 35, 35, 38, 38, 42, 42, 49, 49, 73, 73, 86, 86, 94, 94, 101, 101, 106, 106, 142, 142, 161, 161, 163, 163, 197, 197, 200, 200, 209, 209, 227, 227, 242, 242, 267, 267, 285, 285, 300, 300, 360, 360, 365, 365, 385, 385, 394, 394, 396, 396, 404, 404, 413, 413, 414, 414, 425, 425, 432, 432, 436, 436, 453, 453, 455, 455, 469, 469]}, "dispersion_cm-1": {"(ζ, 0, 0)": {"ζ = 0": [0, 0, 0, 11, 22, 23, 34, 37, 39, 40, 43, 43, 52, 56, 62, 71, 79, 80, 93, 99, 113, 115, 118, 125, 136, 140, 147, 158, 172, 172, 181, 182, 186, 200, 229, 238, 238, 240, 256, 257, 294, 296, 302, 310, 362, 364, 364, 366, 393, 396, 400, 401, 402, 403, 413, 414, 415, 417, 422, 423, 424, 432, 443, 445, 446, 448, 457, 463, 468, 472, 482, 488], "ζ = 1/4*": [16, 20, 22, 24, 25, 27, 36, 37, 41, 42, 43, 51, 66, 68, 80, 80, 90, 95, 100, 105, 114, 116, 125, 133, 142, 152, 161, 161, 166, 169, 180, 190, 199, 210, 224, 237, 243, 243, 262, 262, 290, 293, 300, 307, 360, 363, 364, 366, 386, 390, 392, 392, 404, 405, 409, 412, 412, 414, 421, 422, 424, 429, 439, 441, 442, 445, 453, 457, 458, 465, 474, 478], "ζ = 1/2": [22, 24, 26, 29, 32, 36, 36, 38, 42, 43, 48, 49, 68, 73, 83, 88, 90, 95, 101, 101, 106, 117, 137, 144, 150, 158, 165, 176, 189, 193, 204, 204, 208, 209, 222, 230, 242, 243, 266, 268, 284, 287, 297, 303, 359, 362, 363, 366, 385, 385, 393, 393, 394, 398, 404, 406, 413, 414, 414, 415, 424, 426, 432, 433, 434, 441, 449, 452, 454, 458, 469, 470]}, "(0, ζ, 0)": {"ζ = 0": [0, 0, 0, 11, 17, 22, 24, 34, 37, 40, 43, 43, 53, 56, 62, 71, 79, 93, 94, 101, 113, 115, 118, 125, 136, 140, 147, 156, 167, 172, 181, 182, 186, 200, 229, 237, 238, 241, 256, 257, 294, 296, 302, 310, 362, 364, 364, 367, 393, 396, 400, 401, 401, 403, 413, 414, 415, 418, 422, 423, 424, 432, 443, 445, 446, 448, 457, 463, 468, 472, 482, 488], "ζ = 1/4*": [9, 11, 18, 19, 23, 24, 26, 31, 37, 39, 43, 45, 54, 57, 63, 70, 79, 90, 92, 100, 113, 115, 119, 125, 135, 139, 148, 155, 167, 168, 180, 182, 185, 200, 228, 237, 239, 240, 256, 258, 293, 296, 303, 311, 362, 364, 364, 367, 393, 396, 400, 401, 401, 404, 413, 415, 415, 418, 422, 423, 424, 432, 443, 445, 446, 448, 457, 464, 468, 472, 483, 488], "ζ = 1/2": [11, 11, 21, 22, 25, 25, 26, 32, 39, 42, 42, 51, 56, 58, 65, 68, 81, 82, 90, 100, 114, 115, 120, 125, 134, 138, 148, 155, 164, 167, 180, 182, 185, 200, 228, 237, 240, 240, 256, 258, 292, 295, 303, 313, 362, 364, 364, 367, 393, 396, 400, 401, 401, 404, 413, 415, 415, 419, 422, 422, 424, 432, 443, 446, 446, 448, 457, 464, 468, 472, 484, 487]}, "(0, 0, ζ)": {"ζ = 0": [0, 0, 0, 11, 17, 22, 24, 34, 37, 41, 43, 43, 52, 56, 67, 71, 79, 80, 94, 99, 113, 115, 118, 125, 136, 140, 147, 156, 167, 172, 181, 182, 186, 200, 229, 237, 238, 240, 256, 257, 294, 296, 302, 310, 362, 364, 364, 366, 393, 396, 400, 401, 401, 403, 413, 414, 415, 417, 422, 423, 427, 432, 443, 445, 446, 448, 457, 463, 468, 472, 482, 488], "ζ = 1/4*": [9, 11, 12, 21, 22, 22, 26, 33, 37, 39, 42, 45, 51, 52, 68, 71, 79, 80, 93, 96, 114, 115, 120, 124, 138, 141, 146, 151, 171, 171, 178, 181, 190, 200, 230, 237, 238, 238, 256, 257, 294, 296, 304, 309, 362, 364, 364, 366, 394, 396, 400, 401, 401, 403, 413, 415, 415, 417, 422, 422, 427, 431, 443, 446, 446, 448, 459, 463, 468, 471, 483, 487], "ζ = 1/2": [11, 11, 22, 22, 22, 22, 36, 36, 39, 39, 40, 40, 49, 49, 70, 70, 79, 79, 93, 93, 114, 114, 122, 122, 143, 143, 144, 144, 174, 174, 177, 177, 196, 196, 235, 235, 237, 237, 257, 257, 294, 294, 307, 307, 363, 363, 365, 365, 395, 395, 401, 401, 401, 401, 414, 414, 416, 416, 422, 422, 429, 429, 444, 444, 447, 447, 461, 461, 469, 469, 485, 485]}}, "density_of_states": {"bin_width_cm-1": 25, "percent_of_modes": [6, 9, 5, 6, 5, 5, 5, 4, 3, 5, 3, 3, 2, 0, 6, 6, 12, 7, 7, 1]}, "mean_frequency_cm-1": 245, "mean_frequency_by_element_cm-1": {"Tl": 38, "P": 287}, "debye_temperature_of_the_mean_frequency_K": 470, "widest_gap_cm-1": 45, "branch_groups": [{"branches": 34, "range_cm-1": [0, 213], "kinetic_energy_percent": {"P": 65, "Tl": 35}}, {"branches": 4, "range_cm-1": [221, 245], "kinetic_energy_percent": {"P": 100}}, {"branches": 2, "range_cm-1": [256, 269], "kinetic_energy_percent": {"P": 100}}, {"branches": 4, "range_cm-1": [283, 313], "kinetic_energy_percent": {"P": 100}}, {"branches": 4, "range_cm-1": [358, 367], "kinetic_energy_percent": {"P": 100}}, {"branches": 24, "range_cm-1": [385, 488], "kinetic_energy_percent": {"P": 100}}], "zero_point_energy_meV_per_atom": 45.6, "vibrational_free_energy_meV_per_atom": {"50 K": 44, "100 K": 39, "200 K": 21, "298 K": -7, "600 K": -132, "1000 K": -355}, "vibrational_entropy_J_per_K_mol_atoms": {"50 K": 6.2, "100 K": 12.6, "200 K": 23.1, "298 K": 31.1, "600 K": 47.2, "1000 K": 59.6}, "isochoric_heat_capacity_J_per_K_mol_atoms": {"50 K": 6.9, "100 K": 11.8, "200 K": 18.5, "298 K": 21.5, "600 K": 24.0, "1000 K": 24.6}, "isochoric_specific_heat_at_298_K_J_per_g_K": 0.359, "mean_on_site_force_constant_N_per_m": {"Tl": 24, "P": 184}, "rms_displacement_along_one_axis_at_298_K_Å": {"Tl": 0.22, "P": 0.118}, "rms_displacement_along_one_axis_at_0_K_Å": {"Tl": 0.053, "P": 0.054}, "rms_displacement_by_axis_at_298_K_Å": {"Tl": {"a": 0.307, "b": 0.15, "c": 0.169}, "P": {"a": 0.104, "b": 0.134, "c": 0.115}}}, "structure": {"cell": {"a": 6.507, "b": 7.106, "c": 12.334}, "sites": [["Tl", "2a", 0, 0.0247, 0], ["Tl", "2b", 0.5, 0.2223, 0.3412], ["P", "2a", 0, 0.3483, 0.8313], ["P", "2a", 0, 0.3521, 0.2992], ["P", "2a", 0, 0.3877, 0.1266], ["P", "2b", 0.5, 0.1805, 0.9817], ["P", "2b", 0.5, 0.352, 0.834], ["P", "2b", 0.5, 0.3851, 0.1125], ["P", "4c", 0.2499, 0.2248, 0.7329], ["P", "4c", 0.2466, 0.4107, 0.5833]], "relaxed_in": "r²SCAN", "starting_structure": "a measured one from the Crystallography Open Database"}, "ground_state": {"method": "r²SCAN", "program": "dft", "energy_above_hull_meV_per_atom": 0, "magnetic_order": "none"}, "notes_on_the_results": {"notes": ["The optical frequencies at Γ are without the shift of the longitudinal modes, which takes none above the highest.", "The zone's boundary is listed only where a wave doubles the cell. The softest mode there has 96% of its kinetic energy on Tl, and moves the atoms mostly along a. Tl moves furthest.", "The remaining notes are on the crystal's structure and ground state.", "Its volume ends 5% larger than in the measured structure from which it began, which is beyond the usual error."]}, "run_times": {"this_property": ["r²SCAN single point (24 atoms, 64 k-points): 44 s on 4 vCPUs (AMD EPYC).", "r²SCAN single point, 184 runs: from 12 s (24 atoms, 64 k-points) to 47 s (48 atoms, 32 k-points) on 16 vCPUs, summing to 87 min.", "r²SCAN DFPT permittivity and Born charges with their ground state (24 atoms, 48 k-points, further k-points of its own for the field's response): 1.7 min on 16 vCPUs (AMD EPYC).", "phonopy, phonon spectrum and thermal properties from given force constants (24 atoms): 4 s on 4 vCPUs (AMD EPYC).", "phonopy, phonon density of states from given force constants (24 atoms): 2 s on 4 vCPUs (AMD EPYC).", "phonopy, phonon dispersion from given force constants (24 atoms): 2 s on 4 vCPUs (AMD EPYC).", "Together these used 24 vCPU-hours."]}}